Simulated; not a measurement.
{"formula": "Y2H4S", "space_group": "R-3m", "property": "band gap", "method": {"name": "HSE06, without phonons or spin–orbit coupling, but for the values that name the coupling", "program": "dft", "known_error": "In our tests on 150 semiconductors to which it gave 1 to 4 eV, HSE06 missed the measured gap by 0.3 eV on average, and was up to about 1 eV too narrow in ionic ones."}, "notes": ["HSE06's band edges were sought on its k-mesh, at points where the ground state's bands lie at or near their edges, and where its own levels pointed to a narrower gap. So a place that symmetry doesn't fix is usually taken from those bands, and is only rough.", "Coordinates of k are in the reciprocal axes of the conventional cell."], "structure": {"cell": {"a": 3.718, "c": 20.879}, "sites": [["Y", "6c", 0, 0, 0.2438], ["H", "6c", 0, 0, 0.1374], ["H", "6c", 0, 0, 0.4323], ["S", "3a", 0, 0, 0]], "relaxed_in": "r²SCAN", "starting_structure": "a calculated one from the Alexandria database"}, "values": {"band_gap_eV": 1.87, "gap_type": "indirect", "valence_top_at": "Γ", "conduction_bottom_at": "near k = (0.14, 0.14, 0)", "least_direct_gap_eV": 2.11, "least_direct_gap_at": "Γ", "band_gap_with_spin_orbit_eV": 1.87}, "ground_state": {"method": "r²SCAN", "program": "dft", "energy_above_hull_meV_per_atom": 0, "band_gap_eV": 1.5, "magnetic_order": "none"}, "notes_on_the_results": {"notes": ["Spin–orbit coupling doesn't change the gap in r²SCAN on this structure, and so is taken not to change HSE06's."]}, "run_times": {"this_property": ["HSE06 single point with band energies (7 atoms, 108 k-points, bands at 3 k-points): 8 s on 16 vCPUs (AMD EPYC).", "r²SCAN+SOC single point with band energies (7 atoms, 108 k-points, with a search for the band edges over many further k-points): 4 s on 16 vCPUs (Intel Xeon).", "Together these used 3.2 vCPU-minutes.", "Of these, the runs added for a study of the band edges with spin–orbit coupling (methods run: r²SCAN+SOC) used 64 vCPU-seconds.", "A calculation may also rest on runs that weren't added for it."]}}